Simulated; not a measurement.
{"material": "amorphous Mg₀.₆Ga₀.₄O₁.₂ on monolayer WSe₂", "family": "amorphous insulators on monolayer channels", "design": {"channel": "WSe2", "host": "Mg", "guest": "Ga", "share": 0.4, "nitrogen": 0}, "what": "one periodic stack of amorphous Mg₀.₆Ga₀.₄O₁.₂ and monolayer WSe₂, with two interfaces", "formula": "Ga28Mg42W12H8O88Se24", "method": "A stack is periodic, with one perfect trigonal prismatic sheet of 12 formula units between the two faces of a film of the insulator. The film was melted and quenched alone by the learned potential PET-MAD, with every mass set to 25 u, and four hydrogens on each face, which extra anions balance (two H₂O in an oxide). Restraints kept it within 21 Å, the anions apart, and each hydrogen on an anion near its face. That potential, with D3's dispersion, laid the sheet on the film and set the stack's height. Then r²SCAN+rVV10 relaxed its atoms for up to about eight steps at Γ, and r²SCAN at one other k-point lined up the sheet and the film's middle by the potentials at their atoms. The insulator's edges are medians over 6 cells of the glass alone, which PET-MAD quenched and r²SCAN relaxed. They are from PBE0 with 1/ε∞ of exact exchange, in one snapshot of PET-MAD's zero-point and 300 K vibrations. The sheet is cut from the 2H crystal, as r²SCAN+rVV10 relaxes that. Its edges are the free sheet's in HSE06, each moved as spin–orbit coupling moves r²SCAN's. The code is our DFT code, but for the crystal, the spin–orbit shifts and the glass's ε∞, which are VASP's.", "check_against_measurements": {"summary": "This method failed its check, against 20 barriers for holes by photoemission on MoS₂ and WS₂ of one or more layers. A change of insulator was 1.31 eV off (root mean square), where 0.5 was allowed and predicting no change gives 1.28. The values were 1.0 eV off, and the worst, one each of TiO₂ and ZnO, 2.5 eV. Three changes of channel on silica were 0.95 eV off, against 0.57. Six conduction edges by internal photoemission were from 0.4 eV too low to 1.4 eV too high. These figures are from before hydrogen was tethered to the anions in the melt. The channel's gap, which the barrier for electrons subtracts, is unchecked, as are the density, the permittivity and the bonds.", "properties": {}}, "caveats": ["The barriers rest on the dipoles of the film's faces, which the potential and the assumed amount of hydrogen set, and the standard errors leave that out. The potential feels no long-range field, and nothing keeps a film unpolarised. So a stack's barriers are for the film's middle, between faces whose own can differ by 2 eV. An insulator that is grown on a sheet may meet it quite differently, and its screening of the sheet's gap isn't included.", "A stack has a gap if r²SCAN gives it over 0.3 eV at its one k-point. The others are averaged in, and the mean is unsound if they are the majority.", "By our own rule, a cell is partly crystallised if its cations' strongest Bragg peak is over half a perfect crystal's. Glassy ones have 0.15 to 0.4 of it, and some lie between.", "The hybrid's gaps of these glasses can miss those of real films by about 2 eV either way. Silica's is 9.9 eV against a measured 8.9 (Afanas'ev and Stesmans, 2000).", "The quick quench leaves defects in some films, such as molecules of water, or silicon with under four anions."], "this_stack": {"electron_barrier_ev": 0.855, "hole_barrier_ev": 2.697, "r2scan_gap_at_one_k_point_ev": 2.187}, "mean_of_all_stacks": {"electron_barrier_ev": 1.12, "hole_barrier_ev": 2.432, "percent_with_a_gap": 100.0}, "partly_crystallised": false, "strongest_bragg_peak_of_the_cations": 0.161, "closest_pair_across_without_hydrogen": {"atoms": "Se–O", "angstrom": 2.83}, "hydrogens_on_no_anion": 0, "oxygens_with_two_or_more_hydrogens": 0, "quench_ps": 15.0, "structure_from_learned_potential": {"lattice_angstrom": [[11.424, 0.0, 0.0], [-5.712, 9.894, 0.0], [0.0, 0.0, 26.058]], "sites_fractional": [["W", 0.1457, 0.6516, 0.0648], ["Se", 0.8133, 0.3183, 0.9999], ["Se", 0.8132, 0.3161, 0.1272], ["W", 0.312, 0.9841, 0.0643], ["Se", 0.9789, 0.651, 0.001], ["Se", 0.9784, 0.6504, 0.1286], ["W", 0.1454, 0.1506, 0.0648], ["Se", 0.8128, 0.8163, 0.0012], ["Se", 0.8125, 0.8179, 0.1286], ["W", 0.3112, 0.4836, 0.0656], ["Se", 0.98, 0.1504, 0.0002], ["Se", 0.9786, 0.1511, 0.1284], ["W", 0.4756, 0.8147, 0.0645], ["Se", 0.1469, 0.4853, 0.0007], ["Se", 0.1442, 0.4839, 0.1283], ["W", 0.4789, 0.317, 0.065], ["Se", 0.1455, 0.9845, 0.0006], ["Se", 0.1463, 0.9847, 0.1287], ["W", 0.645, 0.6511, 0.0651], ["Se", 0.3126, 0.3181, 0.0014], ["Se", 0.3122, 0.3166, 0.129], ["W", 0.8145, 0.9841, 0.0641], ["Se", 0.4761, 0.6485, 0.0023], ["Se", 0.4785, 0.6508, 0.1292], ["W", 0.6462, 0.152, 0.0634], ["Se", 0.3112, 0.817, 0.0004], ["Se", 0.3118, 0.8181, 0.1287], ["W", 0.8126, 0.4834, 0.0647], ["Se", 0.4785, 0.1513, 0.0003], ["Se", 0.4802, 0.1505, 0.128], ["W", 0.9798, 0.8183, 0.0649], ["Se", 0.6452, 0.4846, 0.0013], ["Se", 0.6459, 0.4842, 0.1284], ["W", 0.9795, 0.3171, 0.0638], ["Se", 0.6452, 0.982, 0.0006], ["Se", 0.6446, 0.9829, 0.1256], ["O", 0.2408, 0.2504, 0.843], ["Mg", 0.7134, 0.4928, 0.2559], ["Ga", 0.642, 0.9974, 0.3212], ["O", 0.9488, 0.735, 0.5454], ["Mg", 0.0815, 0.2017, 0.7975], ["O", 0.5181, 0.2207, 0.4072], ["Ga", 0.358, 0.8336, 0.5012], ["Ga", 0.1325, 0.1124, 0.6024], ["Ga", 0.2476, 0.863, 0.8285], ["O", 0.2841, 0.0095, 0.2554], ["Ga", 0.4181, 0.1538, 0.7548], ["Mg", 0.955, 0.8616, 0.8133], ["O", 0.9658, 0.5292, 0.4947], ["O", 0.2254, 0.8124, 0.66], ["O", 0.7802, 0.7096, 0.3636], ["Ga", 0.4903, 0.4848, 0.3049], ["Ga", 0.9161, 0.6661, 0.3509], ["O", 0.2989, 0.6378, 0.7372], ["O", 0.6244, 0.479, 0.8436], ["O", 0.3806, 0.0602, 0.8158], ["Ga", 0.9498, 0.6044, 0.7659], ["Mg", 0.1669, 0.3858, 0.3141], ["Ga", 0.6854, 0.6115, 0.5501], ["O", 0.2305, 0.817, 0.5492], ["O", 0.3735, 0.223, 0.4884], ["O", 0.2223, 0.0207, 0.5944], ["O", 0.7245, 0.1229, 0.8312], ["Ga", 0.8034, 0.4795, 0.4597], ["O", 0.3474, 0.5008, 0.2816], ["O", 0.2741, 0.0975, 0.3576], ["Mg", 0.2603, 0.1008, 0.8585], ["Mg", 0.063, 0.98, 0.7097], ["O", 0.0359, 0.0672, 0.4003], ["Mg", 0.0814, 0.74, 0.4838], ["O", 0.9764, 0.0189, 0.7724], ["Mg", 0.6688, 0.8802, 0.4961], ["O", 0.5403, 0.6963, 0.4349], ["Mg", 0.35, 0.0167, 0.6474], ["O", 0.4204, 0.472, 0.6794], ["O", 0.4392, 0.7305, 0.6364], ["O", 0.9739, 0.2771, 0.6081], ["Mg", 0.4337, 0.7301, 0.7914], ["Mg", 0.4112, 0.1541, 0.2995], ["Mg", 0.9116, 0.1366, 0.665], ["Ga", 0.5247, 0.1936, 0.4827], ["Mg", 0.8284, 0.2281, 0.4735], ["O", 0.9625, 0.8493, 0.6522], ["O", 0.5024, 0.5311, 0.5472], ["O", 0.1731, 0.47, 0.6625], ["O", 0.1095, 0.9267, 0.4763], ["Ga", 0.9101, 0.5611, 0.5595], ["O", 0.8461, 0.2219, 0.714], ["O", 0.4997, 0.3083, 0.6407], ["O", 0.2716, 0.428, 0.4665], ["Mg", 0.4759, 0.7963, 0.3889], ["Ga", 0.3612, 0.6657, 0.2988], ["O", 0.2315, 0.3191, 0.3769], ["O", 0.3906, 0.8391, 0.8365], ["O", 0.749, 0.0068, 0.6252], ["Mg", 0.1499, 0.5004, 0.4961], ["Mg", 0.7083, 0.7815, 0.3079], ["O", 0.2367, 0.6863, 0.4629], ["O", 0.41, 1.0, 0.47], ["Mg", 0.5944, 0.8865, 0.6775], ["Mg", 0.245, 0.862, 0.3035], ["O", 0.7116, 0.3013, 0.4784], ["Ga", 0.1884, 0.7088, 0.7162], ["Mg", 0.8033, 0.8625, 0.6151], ["O", 0.8298, 0.4515, 0.7971], ["Ga", 0.3551, 0.3898, 0.7989], ["O", 0.7236, 0.4653, 0.5587], ["Mg", 0.6126, 0.0258, 0.5784], ["Mg", 0.5414, 0.0107, 0.8044], ["O", 0.2479, 0.5525, 0.562], ["O", 0.2323, 0.2893, 0.5801], ["O", 0.5384, 0.8012, 0.3111], ["O", 0.2168, 0.3378, 0.7505], ["O", 0.9105, 0.2302, 0.4082], ["Ga", 0.8144, 0.7204, 0.6936], ["O", 0.7427, 0.8355, 0.6973], ["O", 0.6087, 0.677, 0.9124], ["Mg", 0.0807, 0.8157, 0.6053], ["O", 0.891, 0.5735, 0.2907], ["O", 0.5333, 0.0308, 0.6551], ["O", 0.0161, 0.337, 0.8045], ["Mg", 0.9463, 0.4194, 0.6534], ["O", 0.9758, 0.0311, 0.563], ["Ga", 0.1599, 0.3931, 0.599], ["Ga", 0.1434, 0.1456, 0.3441], ["Mg", 0.8227, 0.2782, 0.7848], ["Mg", 0.9119, 0.161, 0.2748], ["Mg", 0.9298, 0.8825, 0.5083], ["Ga", 0.582, 0.4867, 0.6616], ["Ga", 0.3858, 0.5211, 0.413], ["O", 0.0386, 0.7179, 0.4045], ["O", 0.5368, 0.3493, 0.3], ["O", 0.0228, 0.5384, 0.7167], ["O", 0.227, 0.6928, 0.2754], ["O", 0.7314, 0.5907, 0.4708], ["Mg", 0.1853, 0.666, 0.389], ["Mg", 0.0394, 0.539, 0.2775], ["O", 0.8094, 0.2403, 0.313], ["O", 0.703, 0.6404, 0.6259], ["O", 0.737, 0.0885, 0.2361], ["O", 0.3348, 0.8541, 0.3669], ["Ga", 0.6179, 0.3024, 0.5945], ["O", 0.8076, 0.8863, 0.449], ["Mg", 0.4663, 0.0316, 0.3944], ["O", 0.1252, 0.9109, 0.853], ["Mg", 0.27, 0.0228, 0.5192], ["O", 0.037, 0.3761, 0.2511], ["Mg", 0.1262, 0.4425, 0.74], ["O", 0.3279, 0.6126, 0.3703], ["O", 0.6962, 0.3399, 0.2197], ["Mg", 0.761, 0.9109, 0.7668], ["O", 0.6406, 0.6129, 0.2707], ["Ga", 0.7084, 0.7065, 0.4274], ["Mg", 0.3559, 0.3686, 0.5218], ["Mg", 0.1038, 0.9286, 0.4015], ["O", 0.8003, 0.9837, 0.319], ["Mg", 0.2311, 0.6906, 0.6034], ["Ga", 0.9181, 0.1551, 0.5529], ["Ga", 0.3579, 0.586, 0.6788], ["Mg", 0.3607, 0.2509, 0.4101], ["O", 0.5794, 0.8961, 0.7562], ["O", 0.7348, 0.7931, 0.5445], ["Ga", 0.8945, 0.3533, 0.3666], ["O", 0.2822, 0.0829, 0.7075], ["O", 0.4982, 0.4657, 0.3805], ["O", 0.5432, 0.0844, 0.3025], ["O", 0.0242, 0.5825, 0.6099], ["O", 0.4539, 0.5731, 0.8118], ["O", 0.7612, 0.7921, 0.8208], ["Mg", 0.8432, 0.0246, 0.3943], ["O", 0.0915, 0.1419, 0.6683], ["Ga", 0.6744, 0.1793, 0.687], ["O", 0.5029, 0.842, 0.5343], ["O", 0.5343, 0.1488, 0.5552], ["O", 0.753, 0.0751, 0.5203], ["O", 0.09, 0.1928, 0.2883], ["O", 0.4528, 0.3277, 0.7619], ["O", 0.1404, 0.727, 0.7829], ["O", 0.7501, 0.3139, 0.6384], ["O", 0.0655, 0.4821, 0.3488], ["O", 0.0611, 0.8488, 0.3235], ["Mg", 0.2936, 0.276, 0.6936], ["O", 0.0154, 0.2892, 0.5028], ["O", 0.7072, 0.5397, 0.7152], ["Mg", 0.62, 0.3855, 0.3696], ["O", 0.6219, 0.9879, 0.3936], ["O", 0.8107, 0.4557, 0.3882], ["O", 0.9412, 0.7571, 0.7497], ["Ga", 0.6871, 0.2155, 0.2607], ["O", 0.6006, 0.1961, 0.7502], ["Mg", 0.0942, 0.2602, 0.4351], ["Mg", 0.4575, 0.6657, 0.5665], ["Ga", 0.6199, 0.64, 0.8458], ["Mg", 0.6517, 0.4186, 0.7741], ["H", 0.6967, 0.0398, 0.2047], ["H", 0.0427, 0.8851, 0.2932], ["H", 0.3063, 0.0018, 0.2206], ["H", 0.0849, 0.3848, 0.2197], ["H", 0.0391, 0.3875, 0.836], ["H", 0.691, 0.4809, 0.8667], ["H", 0.7507, 0.1208, 0.8659], ["H", 0.6571, 0.7737, 0.9157]]}, "structure_after_r2scan": {"lattice_angstrom": [[11.424, 0.0, 0.0], [-5.712, 9.894, 0.0], [0.0, 0.0, 26.058]], "sites_fractional": [["W", 0.1105, 0.5865, 0.0586], ["Se", 0.777, 0.2526, 0.9938], ["Se", 0.7784, 0.2545, 0.1222], ["W", 0.2773, 0.9186, 0.0589], ["Se", 0.944, 0.5865, 0.9944], ["Se", 0.9428, 0.5844, 0.123], ["W", 0.1105, 0.0854, 0.059], ["Se", 0.7782, 0.7521, 0.9945], ["Se", 0.7763, 0.7515, 0.1228], ["W", 0.2775, 0.4181, 0.0588], ["Se", 0.9442, 0.0849, 0.9942], ["Se", 0.9437, 0.086, 0.1228], ["W", 0.4421, 0.7501, 0.0584], ["Se", 0.111, 0.4194, 0.9946], ["Se", 0.11, 0.4184, 0.1219], ["W", 0.4436, 0.2524, 0.0588], ["Se", 0.1105, 0.9186, 0.9949], ["Se", 0.1105, 0.9188, 0.1232], ["W", 0.6094, 0.586, 0.0581], ["Se", 0.2769, 0.2512, 0.9945], ["Se", 0.2772, 0.2518, 0.1232], ["W", 0.7781, 0.9187, 0.0586], ["Se", 0.4415, 0.5834, 0.9943], ["Se", 0.4433, 0.5847, 0.1231], ["W", 0.6114, 0.0876, 0.0586], ["Se", 0.2769, 0.7523, 0.9943], ["Se", 0.2768, 0.7517, 0.123], ["W", 0.7769, 0.419, 0.0583], ["Se", 0.4432, 0.0857, 0.9946], ["Se", 0.4447, 0.0866, 0.123], ["W", 0.9438, 0.7521, 0.0591], ["Se", 0.6096, 0.4189, 0.9942], ["Se", 0.6108, 0.4203, 0.1223], ["W", 0.9428, 0.2514, 0.058], ["Se", 0.6099, 0.9195, 0.9956], ["Se", 0.6099, 0.9183, 0.1219], ["O", 0.2428, 0.2673, 0.8472], ["Mg", 0.7215, 0.5011, 0.2567], ["Ga", 0.6473, 0.0087, 0.3225], ["O", 0.9584, 0.7483, 0.5469], ["Mg", 0.0851, 0.217, 0.8009], ["O", 0.5258, 0.2302, 0.4081], ["Ga", 0.3664, 0.845, 0.5027], ["Ga", 0.1384, 0.1239, 0.6033], ["Ga", 0.2561, 0.8832, 0.8293], ["O", 0.2917, 0.019, 0.2546], ["Ga", 0.4328, 0.1786, 0.7571], ["Mg", 0.9639, 0.879, 0.8161], ["O", 0.9746, 0.542, 0.4956], ["O", 0.2353, 0.8287, 0.6618], ["O", 0.7881, 0.7224, 0.3637], ["Ga", 0.4984, 0.4941, 0.3052], ["Ga", 0.9234, 0.6778, 0.3513], ["O", 0.306, 0.6503, 0.7396], ["O", 0.6469, 0.5201, 0.8563], ["O", 0.3854, 0.0775, 0.817], ["Ga", 0.96, 0.6229, 0.7671], ["Mg", 0.1733, 0.3958, 0.3143], ["Ga", 0.693, 0.6237, 0.5524], ["O", 0.2395, 0.8309, 0.5504], ["O", 0.3815, 0.2353, 0.4895], ["O", 0.2297, 0.0337, 0.5964], ["O", 0.7289, 0.1447, 0.8347], ["Ga", 0.8124, 0.493, 0.4602], ["O", 0.355, 0.5095, 0.282], ["O", 0.2847, 0.1106, 0.3573], ["Mg", 0.2671, 0.1189, 0.8599], ["Mg", 0.0677, 0.9924, 0.712], ["O", 0.0439, 0.0769, 0.4003], ["Mg", 0.09, 0.7519, 0.4848], ["O", 0.9839, 0.0349, 0.7747], ["Mg", 0.6777, 0.8932, 0.4977], ["O", 0.5475, 0.7063, 0.4345], ["Mg", 0.3593, 0.035, 0.6498], ["O", 0.4279, 0.4822, 0.6844], ["O", 0.4451, 0.7402, 0.6387], ["O", 0.9813, 0.2905, 0.6087], ["Mg", 0.4394, 0.7454, 0.7946], ["Mg", 0.4205, 0.1631, 0.2986], ["Mg", 0.9178, 0.151, 0.6662], ["Ga", 0.5332, 0.2062, 0.4841], ["Mg", 0.8357, 0.2409, 0.4738], ["O", 0.9705, 0.8621, 0.6535], ["O", 0.5099, 0.5421, 0.549], ["O", 0.1805, 0.4772, 0.6653], ["O", 0.1177, 0.9383, 0.4771], ["Ga", 0.9203, 0.5744, 0.5604], ["O", 0.8559, 0.2401, 0.7152], ["O", 0.5115, 0.3222, 0.6432], ["O", 0.2803, 0.4396, 0.4673], ["Mg", 0.4817, 0.8061, 0.3892], ["Ga", 0.3688, 0.6743, 0.2991], ["O", 0.2376, 0.3302, 0.3772], ["O", 0.3977, 0.8578, 0.8377], ["O", 0.7565, 0.0199, 0.6267], ["Mg", 0.1599, 0.513, 0.497], ["Mg", 0.7146, 0.7918, 0.3074], ["O", 0.2454, 0.6989, 0.4637], ["O", 0.4186, 0.0117, 0.4719], ["Mg", 0.6017, 0.8992, 0.6795], ["Mg", 0.2527, 0.8714, 0.3028], ["O", 0.7197, 0.3153, 0.4803], ["Ga", 0.1987, 0.7242, 0.7177], ["Mg", 0.8124, 0.8777, 0.616], ["O", 0.8383, 0.4731, 0.8], ["Ga", 0.3594, 0.4049, 0.8026], ["O", 0.7337, 0.4806, 0.5606], ["Mg", 0.6206, 0.0396, 0.5798], ["Mg", 0.5499, 0.028, 0.805], ["O", 0.2557, 0.5655, 0.5636], ["O", 0.2411, 0.3028, 0.583], ["O", 0.5449, 0.8111, 0.3116], ["O", 0.2227, 0.3498, 0.7533], ["O", 0.9159, 0.2395, 0.4082], ["Ga", 0.8215, 0.7354, 0.695], ["O", 0.7526, 0.8524, 0.6993], ["O", 0.5874, 0.741, 0.9088], ["Mg", 0.0893, 0.8283, 0.607], ["O", 0.8983, 0.5835, 0.2916], ["O", 0.541, 0.0434, 0.6559], ["O", 0.0193, 0.353, 0.806], ["Mg", 0.9544, 0.4334, 0.6549], ["O", 0.9836, 0.0441, 0.5633], ["Ga", 0.1669, 0.4064, 0.6003], ["Ga", 0.1529, 0.1574, 0.3444], ["Mg", 0.8237, 0.2954, 0.7859], ["Mg", 0.9182, 0.1692, 0.2742], ["Mg", 0.9374, 0.8934, 0.5091], ["Ga", 0.5896, 0.4989, 0.665], ["Ga", 0.3933, 0.5317, 0.4131], ["O", 0.0445, 0.7274, 0.4055], ["O", 0.5467, 0.359, 0.2997], ["O", 0.0316, 0.5551, 0.7181], ["O", 0.2345, 0.7017, 0.2757], ["O", 0.7402, 0.6037, 0.4713], ["Mg", 0.1917, 0.6769, 0.3895], ["Mg", 0.0463, 0.549, 0.278], ["O", 0.8166, 0.2498, 0.3116], ["O", 0.7081, 0.6526, 0.6285], ["O", 0.7542, 0.1052, 0.2296], ["O", 0.3408, 0.8654, 0.3671], ["Ga", 0.6272, 0.3174, 0.5954], ["O", 0.8147, 0.8985, 0.4498], ["Mg", 0.4694, 0.0399, 0.397], ["O", 0.1328, 0.9277, 0.8557], ["Mg", 0.2776, 0.0341, 0.5208], ["O", 0.0464, 0.3878, 0.2515], ["Mg", 0.1313, 0.4553, 0.7422], ["O", 0.334, 0.6226, 0.3706], ["O", 0.7105, 0.3537, 0.2174], ["Mg", 0.7686, 0.9238, 0.7691], ["O", 0.6481, 0.6224, 0.2706], ["Ga", 0.7164, 0.7186, 0.4278], ["Mg", 0.363, 0.38, 0.5233], ["Mg", 0.1111, 0.9389, 0.4022], ["O", 0.805, 0.9946, 0.3186], ["Mg", 0.242, 0.7069, 0.6047], ["Ga", 0.9267, 0.1689, 0.5534], ["Ga", 0.3651, 0.5964, 0.6816], ["Mg", 0.3695, 0.2621, 0.411], ["O", 0.5875, 0.9089, 0.7587], ["O", 0.7431, 0.8051, 0.5459], ["Ga", 0.8999, 0.3624, 0.3661], ["O", 0.2946, 0.1078, 0.71], ["O", 0.5048, 0.4739, 0.3804], ["O", 0.5527, 0.0932, 0.2978], ["O", 0.0345, 0.5971, 0.6113], ["O", 0.461, 0.5883, 0.815], ["O", 0.7711, 0.8104, 0.8251], ["Mg", 0.8523, 0.035, 0.3941], ["O", 0.0943, 0.1517, 0.6692], ["Ga", 0.6818, 0.1926, 0.6877], ["O", 0.5109, 0.8532, 0.5361], ["O", 0.5427, 0.163, 0.5567], ["O", 0.7606, 0.0882, 0.5214], ["O", 0.0962, 0.2021, 0.2887], ["O", 0.4719, 0.3494, 0.7741], ["O", 0.1499, 0.7469, 0.7836], ["O", 0.759, 0.327, 0.6392], ["O", 0.0717, 0.4919, 0.3492], ["O", 0.0695, 0.8587, 0.324], ["Mg", 0.2886, 0.2876, 0.6933], ["O", 0.0236, 0.302, 0.503], ["O", 0.7132, 0.5577, 0.7193], ["Mg", 0.6273, 0.3936, 0.37], ["O", 0.6258, 0.9987, 0.3942], ["O", 0.8174, 0.4648, 0.3888], ["O", 0.9479, 0.7745, 0.7519], ["Ga", 0.6983, 0.2253, 0.2574], ["O", 0.606, 0.1987, 0.7513], ["Mg", 0.1013, 0.2717, 0.4354], ["Mg", 0.466, 0.6773, 0.5686], ["Ga", 0.6227, 0.6694, 0.8527], ["Mg", 0.6661, 0.4626, 0.7846], ["H", 0.7017, 0.0389, 0.204], ["H", 0.0498, 0.8968, 0.2944], ["H", 0.3134, 0.0114, 0.2196], ["H", 0.094, 0.3952, 0.2201], ["H", 0.0396, 0.4029, 0.8377], ["H", 0.7207, 0.5316, 0.8776], ["H", 0.7518, 0.1524, 0.8704], ["H", 0.6606, 0.8337, 0.9079]]}, "definitions": "The barrier for holes is the channel's valence edge less the insulator's, and that for electrons is the insulator's conduction edge less the channel's. By our own rule, the glass's valence edge passes over one filled level for every 20 anions, which in oxides usually puts it 0.2 to 0.7 eV under the highest, and with nitrogen can put it further. Its conduction edge passes over up to as many empty levels that are spread over fewer than ten atoms.", "run_times": ["r²SCAN and HSE06 on the channel in our DFT code, 2 runs (3 to 12 atoms): 24 to 45 s each on 16 vCPUs (AMD EPYC, Intel Xeon).", "melt, quench and vibrations of the glass with PET-MAD, 6 runs (132 atoms): 2,598 to 3,046 s each on 4 vCPUs (AMD EPYC).", "r²SCAN relaxation of the glass in our DFT code, 6 runs (132 atoms): 172 to 951 s each on 16 vCPUs (AMD EPYC, Intel Xeon).", "levels of the glass in our DFT code, once with HSE06 and twice with dielectric-dependent PBE0, 6 runs (132 atoms): 370 to 1,791 s each on 16 vCPUs (AMD EPYC, Intel Xeon).", "melt and quench of the film with PET-MAD, 16 runs (166 atoms): 1,949 to 3,165 s each on 4 vCPUs (AMD EPYC).", "relaxation of the sheet on the film with PET-MAD and D3, 16 runs (202 atoms): 520 to 749 s each on 4 vCPUs (AMD EPYC).", "r²SCAN+rVV10 relaxation of the stack in our DFT code, 16 runs (202 atoms): 81 to 193 s each on 16 vCPUs (AMD EPYC, Intel Xeon)."]}